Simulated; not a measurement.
{"formula": "MoS2", "space_group": "R3m", "property": "a dopant's or impurity's charge states, levels and formation energy", "of": {"defect": "interstitial Ta"}, "series": ["Guests between the atoms in MoS2 (R3m)", "Ta between the atoms in different crystals"], "results": {"r²SCAN+rVV10": {"method": {"name": "r²SCAN+rVV10 supercell at one k-point, searched from several starting structures in PBEsol, with more supplied afterwards, corrected for its size, and set against HSE06's band edges, with the energies of the states that are stable or nearly so from a larger supercell of 96 atoms at four k-points", "program": "VASP 6.6.1 for the supercells and the alignment of the band edges, and our DFT code for the host's permittivities, gap in HSE06 and competing phases, with our own scripts for the search, the relaxations and the size correction", "known_error": "As it's run here, against 10 measured levels of interstitials (all in Si or Ge), this method was 0.08 eV off on average, or 7% of the gap (18% at worst), where guessing mid-gap is 27% off. Any that it didn't find in the gap (2) count as at its edge. That passed our mark. As it's run here, against 33 measured levels of 4d and 5d metals on a site (21 in Si or Ge), this method was 0.18 eV off on average, or 14% of the gap (35% at worst), and mostly too high, where guessing mid-gap is 26% off. Any that it didn't find in the gap (5) count as at its edge. That passed our mark. The tests of the method as it's run here weren't blind: the calculation, and our rules for which values count, were refined after results on those cases had been seen, though nothing was fitted to them. Formation energies were checked only for 8 interstitial 3d metals in Si, and were 0.43 eV (16%) from measured ones on average, and mostly too low.", "formation_energies": "They are VASP's, all lowered by 0.11 eV, which is our DFT code's difference from it on single points at a charge of 0, each with its own elements. That is because VASP's PAW files here are lighter."}, "values": {"host_band_gap_in_HSE06_eV": 1.43, "stable_charges": [1, 0, -1], "further_charges_may_be_stable": true, "transition_levels": [{"charges": "+1/0", "above_valence_band_eV": 0.69, "below_conduction_band_eV": 0.74}, {"charges": "0/-1", "above_valence_band_eV": 1.32, "below_conduction_band_eV": 0.1}], "formation_energy_with_fermi_level_at_valence_band_top_eV": {"+1": 1.47, "0": 2.16, "-1": 3.48}, "formation_energy_with_fermi_level_in_mid_gap_eV": 2.16, "growth_for_these_energies": {"favours_the_defect": "most", "chemical_potentials_from_elements_at_0_K_eV": {"Ta": -0.97}, "in_equilibrium_with": ["elemental Mo", "solid Ta₄MoS₈ (structure by analogy)"]}, "unpaired_electrons": {"+1": 2, "0": 1, "-1": 0}, "capture_of_a_carrier": {"check_of_the_relaxation_energy": {"method": "r²SCAN+rVV10 in VASP, on its own structures, corrected for each cell's size", "in_the_first_supercell_at_one_k_point_eV": 0.06, "in_96_atoms_with_four_k_points_eV": 0.05}, "charge_before": 1, "captures": "electron", "zero_phonon_line_eV": 0.74, "relaxation_energy_eV": 0.06, "mean_phonon_energy_meV": null, "huang_rhys_factor": null, "classical_barrier_to_nonradiative_capture_eV": null, "emission_peak_if_radiative_eV": 0.68, "emission_width_at_300_K_eV": 0.13}}, "bader_charges": {"method": "Bader's partition of r²SCAN+rVV10's density in our DFT code, on VASP's structures and spins, in units of e. They are usually much smaller than formal charges.", "by_the_cell's_charge": {"+2": {"guest": 1.85, "nearest_neighbours": [{"element": "S", "count": 6, "mean_charge": -0.78, "in_the_perfect_crystal": -0.66}]}, "+1": {"guest": 1.84, "nearest_neighbours": [{"element": "S", "count": 6, "mean_charge": -0.79, "in_the_perfect_crystal": -0.66}]}, "0": {"guest": 1.83, "nearest_neighbours": [{"element": "S", "count": 6, "mean_charge": -0.81, "in_the_perfect_crystal": -0.66}]}, "−1": {"guest": 1.8, "nearest_neighbours": [{"element": "Mo", "count": 1, "mean_charge": 1.03, "in_the_perfect_crystal": 1.33}, {"element": "S", "count": 6, "mean_charge": -0.83, "in_the_perfect_crystal": -0.66}]}}}, "second_code": {"method": "Our DFT code repeated the stable states in r²SCAN+rVV10 as single points on VASP's structures and spins, with its own PAW files and its own energies of the elements. It then searched each for a lower electronic state, with the spin free and the atoms held. The structures, the band edges, any change in a larger supercell and any hydrogen-like estimate are taken from the first calculation, so those aren't checked.", "levels_above_valence_band": {"(+1/0)": {"VASP_eV": 0.69, "dft_eV": 0.69, "difference_as_percent_of_the_gap": 0.0}, "(0/−1)": {"VASP_eV": 1.32, "dft_eV": 1.32, "difference_as_percent_of_the_gap": -0.3}}, "formation_energy_from_the_elements_in_mid_gap": {"VASP_eV": 1.29, "dft_eV": 1.19, "difference_as_percent": -8.5}, "search_by_charge": {"+2": "It found no state more than 0.05 eV lower.", "+1": "It found no state more than 0.05 eV lower.", "0": "It found no state more than 0.05 eV lower.", "−1": "It found no state more than 0.05 eV lower."}}}, "HSE06": {"method": {"name": "HSE06 supercell at one k-point, with the atoms relaxed from where r²SCAN+rVV10 left them after a search in PBEsol, and from the structures that were supplied afterwards, and corrected for its size, with r²SCAN+rVV10's changes of energy in a larger supercell of 96 atoms at four k-points", "program": "Our DFT code, after the semilocal runs in VASP 6.6.1, with our own scripts for the search, the relaxations and the size correction", "known_error": "As it's run here, against 9 measured levels of interstitials (all in Si or Ge), this method was 0.13 eV off on average, or 12% of the gap (28% at worst), where guessing mid-gap is 26% off. Any that it didn't find in the gap (2) count as at its edge. That missed our pass mark, since it lacked over a fifth of the levels. It gave no value for 1 more. As it's run here, against 33 measured levels of 4d and 5d metals on a site (21 in Si or Ge), this method was 0.12 eV off on average, or 10% of the gap (32% at worst), and mostly too high, where guessing mid-gap is 26% off. Any that it didn't find in the gap (6) count as at its edge. That passed our mark. The tests of the method as it's run here weren't blind: the calculation, and our rules for which values count, were refined after results on those cases had been seen, though nothing was fitted to them."}, "values": {"host_band_gap_eV": 1.3, "stable_charges": [1, 0], "further_charges_may_be_stable": true, "transition_levels": [{"charges": "+1/0", "above_valence_band_eV": 0.74, "below_conduction_band_eV": 0.55}], "capture_of_a_carrier": {"check_of_the_relaxation_energy": {"method": "r²SCAN+rVV10 in VASP, on its own structures, corrected for each cell's size", "in_the_first_supercell_at_one_k_point_eV": 0.05, "in_96_atoms_with_four_k_points_eV": 0.07}, "charge_before": 0, "captures": "hole", "zero_phonon_line_eV": 0.74, "relaxation_energy_eV": 0.06, "mean_phonon_energy_meV": null, "huang_rhys_factor": null, "classical_barrier_to_nonradiative_capture_eV": null, "emission_peak_if_radiative_eV": 0.68, "emission_width_at_300_K_eV": 0.13}}}, "DD-RSH-CAM": {"method": {"name": "DD-RSH-CAM supercell at one k-point, with the atoms relaxed from where r²SCAN+rVV10 left them after a search in PBEsol, and also from where the other hybrid did, and from the structures that were supplied afterwards, and corrected for its size, with r²SCAN+rVV10's changes of energy in a larger supercell of 96 atoms at four k-points", "program": "Our DFT code, after the semilocal runs in VASP 6.6.1, with our own scripts for the search, the relaxations and the size correction", "known_error": "As it's run here, against 9 measured levels of interstitials (all in Si or Ge), this method was 0.23 eV off on average, or 20% of the gap (54% at worst), and mostly too high, where guessing mid-gap is 26% off. Any that it didn't find in the gap (2) count as at its edge. That missed our pass mark, since it lacked over a fifth of the levels. It gave no value for 1 more. As it's run here, against 31 measured levels of 4d and 5d metals on a site (21 in Si or Ge), this method was 0.17 eV off on average, or 13% of the gap (32% at worst), and mostly too high, where guessing mid-gap is 25% off. Any that it didn't find in the gap (6) count as at its edge. That passed our mark. It gave no value for 2 more. The tests of the method as it's run here weren't blind: the calculation, and our rules for which values count, were refined after results on those cases had been seen, though nothing was fitted to them."}, "values": {"host_band_gap_eV": 1.32, "stable_charges": [1, 0], "further_charges_may_be_stable": true, "transition_levels": [{"charges": "+1/0", "above_valence_band_eV": 0.76, "below_conduction_band_eV": 0.56}], "capture_of_a_carrier": {"check_of_the_relaxation_energy": {"method": "r²SCAN+rVV10 in VASP, on its own structures, corrected for each cell's size", "in_the_first_supercell_at_one_k_point_eV": 0.05, "in_96_atoms_with_four_k_points_eV": 0.07}, "charge_before": 0, "captures": "hole", "zero_phonon_line_eV": 0.76, "relaxation_energy_eV": 0.06, "mean_phonon_energy_meV": null, "huang_rhys_factor": null, "classical_barrier_to_nonradiative_capture_eV": null, "emission_peak_if_radiative_eV": 0.7, "emission_width_at_300_K_eV": 0.13}}}}, "agreement": "The functionals r²SCAN+rVV10, HSE06 and DD-RSH-CAM agree that this defect can turn positive (a donor level), but not on whether it can also turn negative (an acceptor level): in r²SCAN+rVV10 it is stable at a charge of +1, 0 and −1; in HSE06 and DD-RSH-CAM at +1 and 0. A level counts here however deep it is, and needn't dope the crystal. Further charges may be stable in each. The one level that can be compared is (+1/0): r²SCAN+rVV10, HSE06 and DD-RSH-CAM put it 48%, 57% and 58% of the way up their gaps, and differ by 10% of the gap. These results aren't independent: they share the structures that were supplied, the hybrids otherwise start from r²SCAN+rVV10's structures and spins, or from each other's, and try no other charge, and r²SCAN+rVV10 takes HSE06's band edges.", "formation_energy_from_the_elements_in_mid_gap": {"about": "The guest comes from its element at 0 K, and any atom that it replaces returns to its own, so no compound limits their chemical potentials. The Fermi level is in the middle of HSE06's gap, and each method has its own lowest charge there. The elements have r²SCAN's structures and magnetic orders in each method, but for weak moments and moves worth under 0.05 eV, and any change that r²SCAN found in a larger supercell is added in each. Unless it's noted otherwise, the r²SCAN and rev-vdW-DF2 values are VASP's, shifted by our DFT code's difference from it on single points in r²SCAN. The HSE06 value comes from the same code and supercells as its levels, with no dispersion forces. The rev-vdW-DF2 value comes from single points in VASP on r²SCAN's structures and spins, at each charge within 0.5 eV of the lowest in r²SCAN. HSE06's and rev-vdW-DF2's formation energies haven't been checked against measurements. The charge in mid-gap is 0 in r²SCAN+rVV10, +1 in HSE06, 0 in rev-vdW-DF2. HSE06's value rests on elemental Ta, and a hybrid is poorly suited to a metal with partly filled d bands.", "r²SCAN+rVV10": {"program": "VASP, shifted towards our DFT code", "charge": 0, "energy_eV": 1.19}, "HSE06": {"program": "our DFT code", "charge": 1, "energy_eV": 1.04, "by_charge_with_fermi_level_at_valence_band_top_eV": {"+1": 0.4, "0": 1.14}}, "rev-vdW-DF2": {"program": "VASP, shifted towards our DFT code", "charge": 0, "energy_eV": 1.43}, "agreement": {"on_the_sign": "they agree", "spread_eV": 0.39, "spread_as_percent_of_the_mean_size": 32}}, "explaining_quantities": {"about": "These are for the first supercell, and the charges that came out stable, except those whose energy is only an estimate. Each functional relaxes from the last one's structure, and stops once it's predicted to gain under 8 meV more (16 in r²SCAN, after its first step), so distances may be a few hundredths of an Å off its own minimum, or still the last one's. One k-point can split bonds that should be equal, by as much as 6% for a soft centre in a narrow gap, and so a splitting of that size doesn't show a real distortion. A guest's move off its site may be false too. Orbitals are Kohn–Sham ones at the supercell's one k-point, which misses the band edges, and count from that functional's own valence-band top with no correction for the cell's charge, so they aren't transition levels. The nearest atoms needn't all be bonded.", "host_band_edges_on_r²SCAN+rVV10's_structure_with_the_mean_potentials_aligned": {"r²SCAN+rVV10": {"valence_band_top_eV": 0.0, "conduction_band_bottom_eV": 1.03}, "HSE06": {"valence_band_top_eV": -0.29, "conduction_band_bottom_eV": 1.14}}, "host_static_permittivity_in_r²SCAN_principal_values": [5.9, 14.9, 14.9], "r²SCAN+rVV10": {"moments_and_shares": "within VASP's atomic spheres", "by_charge": {"+2": {"is_settled": false, "no_atom_moved_in_this_functional": true, "nearest_atoms_Å": {"S": [2.42, 2.42, 2.42, 2.5, 2.51, 2.51]}, "largest_move_of_a_host_atom_Å": 3.01, "the_cell's_moment_μB": 3, "moment_on_the_guest_μB": -0.04, "highest_filled_orbital": {"eV": -0.17, "percent_on_the_guest": 4}, "lowest_empty_orbital": {"eV": 0.58, "percent_on_the_guest": 1}}, "+1": {"no_atom_moved_in_this_functional": true, "nearest_atoms_Å": {"S": [2.42, 2.42, 2.42, 2.49, 2.49, 2.5]}, "largest_move_of_a_host_atom_Å": 2.98, "the_cell's_moment_μB": 2, "moment_on_the_guest_μB": -0.04, "highest_filled_orbital": {"eV": 0.3, "percent_on_the_guest": 1}, "lowest_empty_orbital": {"eV": 0.72, "percent_on_the_guest": 2}}, "0": {"no_atom_moved_in_this_functional": true, "nearest_atoms_Å": {"S": [2.42, 2.42, 2.42, 2.48, 2.48, 2.49]}, "largest_move_of_a_host_atom_Å": 2.97, "the_cell's_moment_μB": 1, "moment_on_the_guest_μB": -0.04, "highest_filled_orbital": {"eV": 0.4, "percent_on_the_guest": 0}, "lowest_empty_orbital": {"eV": 1.08, "percent_on_the_guest": 2}}, "-1": {"no_atom_moved_in_this_functional": true, "nearest_atoms_Å": {"S": [2.43, 2.43, 2.43, 2.49, 2.49, 2.52], "Mo": [2.91]}, "largest_move_of_a_host_atom_Å": 2.93, "the_cell's_moment_μB": 0, "highest_filled_orbital": {"eV": 0.69, "percent_on_the_guest": 1}, "lowest_empty_orbital": {"eV": 1.17, "percent_on_the_guest": 2}}}}, "HSE06": {"moments_and_shares": "Hirshfeld's and Voronoi's, in our DFT code", "by_charge": {"+2": {"is_settled": false, "nearest_atoms_Å": {"S": [2.41, 2.41, 2.41, 2.49, 2.49, 2.49]}, "largest_move_of_a_host_atom_Å": 3.02, "the_cell's_moment_μB": 3, "moment_on_the_guest_μB": -0.02, "highest_filled_orbital": {"eV": -0.32, "percent_on_the_guest": 6}, "lowest_empty_orbital": {"eV": 1.09, "percent_on_the_guest": 1}}, "+1": {"nearest_atoms_Å": {"S": [2.41, 2.42, 2.42, 2.47, 2.48, 2.48]}, "largest_move_of_a_host_atom_Å": 2.99, "the_cell's_moment_μB": 2, "moment_on_the_guest_μB": -0.03, "highest_filled_orbital": {"eV": 0.17, "percent_on_the_guest": 1}, "lowest_empty_orbital": {"eV": 1.32, "percent_on_the_guest": 2}}, "0": {"nearest_atoms_Å": {"S": [2.42, 2.42, 2.42, 2.46, 2.46, 2.47]}, "largest_move_of_a_host_atom_Å": 2.97, "the_cell's_moment_μB": 1, "moment_on_the_guest_μB": -0.04, "highest_filled_orbital": {"eV": 0.4, "percent_on_the_guest": 1}, "lowest_empty_orbital": {"eV": 1.6, "percent_on_the_guest": 2}}}}, "DD-RSH-CAM": {"moments_and_shares": "Hirshfeld's and Voronoi's, in our DFT code", "by_charge": {"+2": {"is_settled": false, "nearest_atoms_Å": {"S": [2.42, 2.42, 2.42, 2.49, 2.49, 2.5]}, "largest_move_of_a_host_atom_Å": 3.02, "the_cell's_moment_μB": 3, "moment_on_the_guest_μB": -0.02, "highest_filled_orbital": {"eV": -0.33, "percent_on_the_guest": 6}, "lowest_empty_orbital": {"eV": 1.12, "percent_on_the_guest": 1}}, "+1": {"nearest_atoms_Å": {"S": [2.42, 2.42, 2.42, 2.48, 2.48, 2.48]}, "largest_move_of_a_host_atom_Å": 2.99, "the_cell's_moment_μB": 2, "moment_on_the_guest_μB": -0.03, "highest_filled_orbital": {"eV": 0.24, "percent_on_the_guest": 1}, "lowest_empty_orbital": {"eV": 1.31, "percent_on_the_guest": 2}}, "0": {"nearest_atoms_Å": {"S": [2.42, 2.42, 2.42, 2.47, 2.47, 2.47]}, "largest_move_of_a_host_atom_Å": 2.97, "the_cell's_moment_μB": 1, "moment_on_the_guest_μB": -0.04, "highest_filled_orbital": {"eV": 0.42, "percent_on_the_guest": 1}, "lowest_empty_orbital": {"eV": 1.6, "percent_on_the_guest": 2}}}}}, "structure": {"host": {"relaxed_in": "r²SCAN+rVV10", "relaxed_by": "our DFT code", "cell": {"a": 3.175, "c": 18.585}, "sites": [["Mo", "3a", 0, 0, 0], ["S", "3a", 0, 0, 0.2497], ["S", "3a", 0, 0, 0.417]], "starting_structure": "a measured one from the Crystallography Open Database"}, "defect_in_r²SCAN+rVV10": {"supercell_vectors_Å": [[6.351, -3.667, -6.195], [0.0, 7.333, -6.195], [6.351, 3.667, 6.195]], "the_16_nearest_atoms_from_the_guest_by_charge_Å": {"+2, not settled": [["S", -1.62, -0.94, 1.53], ["S", 1.62, -0.94, 1.53], ["S", 0.0, 1.87, 1.53], ["S", 1.67, -0.97, -1.6], ["S", -1.67, -0.97, -1.6], ["S", 0.0, 1.92, -1.61], ["Mo", 0.0, -0.01, -3.04], ["Mo", -1.63, 2.76, -0.04], ["Mo", 1.63, 2.76, -0.04], ["Mo", -3.21, 0.03, -0.04], ["Mo", 3.21, 0.03, -0.03], ["Mo", 1.58, -2.8, -0.03], ["Mo", -1.58, -2.8, -0.04], ["S", -3.18, 1.84, 1.51], ["S", 3.18, 1.84, 1.51], ["S", 0.0, -3.68, 1.52]], "+1": [["S", -1.63, -0.94, 1.52], ["S", 1.62, -0.94, 1.52], ["S", 0.0, 1.88, 1.52], ["S", 1.65, -0.94, -1.61], ["S", 0.0, 1.9, -1.61], ["S", -1.66, -0.95, -1.61], ["Mo", 0.01, 0.03, -3.04], ["Mo", 3.2, 0.03, -0.04], ["Mo", -3.2, 0.03, -0.05], ["Mo", 1.63, 2.76, -0.05], ["Mo", -1.62, 2.77, -0.06], ["Mo", -1.59, -2.79, -0.06], ["Mo", 1.59, -2.79, -0.06], ["S", 0.0, -3.69, 1.49], ["S", -3.2, 1.85, 1.49], ["S", 3.2, 1.85, 1.5]], "0": [["S", -1.63, -0.94, 1.52], ["S", 1.63, -0.94, 1.52], ["S", 0.0, 1.88, 1.51], ["S", 1.62, -0.94, -1.62], ["S", -1.63, -0.94, -1.62], ["S", 0.0, 1.88, -1.63], ["Mo", 0.0, -0.01, -3.03], ["Mo", -1.62, 2.76, -0.07], ["Mo", 1.62, 2.76, -0.07], ["Mo", 3.2, 0.02, -0.06], ["Mo", -3.2, 0.02, -0.06], ["Mo", 1.58, -2.79, -0.06], ["Mo", -1.58, -2.79, -0.06], ["S", 3.2, 1.85, 1.47], ["S", -3.21, 1.85, 1.47], ["S", 0.0, -3.7, 1.48]], "-1": [["S", -1.61, -0.92, 1.57], ["S", 1.61, -0.92, 1.58], ["S", 0.0, 1.86, 1.57], ["S", 1.66, -0.97, -1.58], ["S", -1.67, -0.97, -1.58], ["S", 0.0, 1.93, -1.61], ["Mo", 0.0, -0.03, -2.91], ["Mo", 1.57, -2.78, 0.03], ["Mo", -1.57, -2.79, 0.02], ["Mo", -3.2, 0.04, 0.02], ["Mo", -1.63, 2.76, 0.01], ["Mo", 1.63, 2.76, 0.01], ["Mo", 3.2, 0.04, 0.02], ["S", 0.0, -3.62, -1.59], ["S", -3.14, 1.82, -1.6], ["S", 3.14, 1.82, -1.6]]}}}, "notes": {"on all the methods": ["Charges from +5 to −1 were calculated, in a supercell of 48 atoms whose images lie 9.6 Å apart. There, at one mean-value k-point, away from Γ, VASP relaxed 90 defect structures with PBEsol, and then, with r²SCAN+rVV10, the best at each charge that the defect held. A relaxation stops, often at its first step in the second functional, once it is predicted to gain under 4 meV more in the first or 8 meV in the second (16 after its first step), and that gain is counted. One that runs out of steps may have up to 50 meV left. The size correction (after Kumagai and Oba) uses a static permittivity of 5.9 to 14.9 by axis. That correction takes the crystal as uniform, and served for the search's comparisons of sites, structures and spins in PBEsol and r²SCAN+rVV10, and for relaxation energies. For the formation energies and levels it was then replaced, in each functional and supercell, by a like correction for a Gaussian charge in a stack of dielectric slabs, one for each layer, with 0.7 Å of vacuum between them and the same overall permittivities. That includes a dipole across the nearest gap between layers, whose size was matched to the far atoms' potentials. None of the tests against measurements used the slabs. Of the structures in PBEsol, 52 began from random places, at charges of +3, +2, +1, 0 and −1. Where PBEsol left other forms near the best there, the lowest few were relaxed in r²SCAN+rVV10 too. That stage found no clearly lower state that is counted. After all that, four more structures were supplied, since other runs of ours suggested a lower state or a further stable charge. At +2, +1, 0 and −1 there were four that we had reached by relaxations, at this charge or others, from a starting structure with the guest in a host atom's place and that atom beside it. Each was relaxed in r²SCAN+rVV10 in the first supercell and, if it was sound there, in the larger one, which decides. That lowered r²SCAN+rVV10's own state by 1.18 eV at +2, 1.48 eV at +1, 2.05 eV at 0 and 2.14 eV at −1. Each form that we had reached so was also tried in PBEsol at any nearby charge where it seemed promising, and only the best were supplied.", "But for what was supplied, only its likeliest places and some random ones were calculated, so a lower one may have been missed.", "A guest that takes a host atom's site, and leaves that atom between the others, can count as this defect too, but the search often misses such forms. The values aren't compared with those of the two as separate defects, which may cost less.", "Only the nearest neighbours are listed, so longer bonds may be left out.", "Every value leaves out spin–orbit coupling, which in r²SCAN+rVV10 narrows the host's gap by 0.03 eV (3%). It is strong in the 5d shell of Ta, so any level or spin that involves that shell is less sure.", "The host was relaxed with its symmetry kept. On a coarser k-mesh that both codes took, VASP's gap with the supercell's PAW files differs from our DFT code's in HSE06 by +0.014 eV (+1.0%), and in DD-RSH-CAM by +0.005 eV (+0.4%).", "DD-RSH-CAM's share of exact exchange comes from the electronic permittivity in r²SCAN, and wasn't made self-consistent. Fitted to the screening in the random-phase approximation on r²SCAN's bands, its inverse range is 1.39 Å⁻¹.", "The search can still miss a lower structure. In 91 settled defects of a random sample, twelve further random starting structures at each charge that they held lowered the least energy at some Fermi level by over 0.1 eV in 11, in r²SCAN's first supercell. The median of those falls was 0.4 eV (17% of the gap), and the largest 1.9 eV. Counting unstable charges too, 27 of 424 states fell by over 0.1 eV. This record's values include no such further random structures.", "To scale any error here, 0.1 eV is 7% of this crystal's gap in HSE06. The tests and other runs of ours that the methods' notes cite mostly used earlier builds of the programs."], "on r²SCAN+rVV10": ["Aligned by the mean electrostatic potential, HSE06's valence-band top lies 0.29 eV below r²SCAN+rVV10's, and its conduction-band bottom 0.11 eV above r²SCAN+rVV10's, whose gap is 1.03 eV with the supercell's settings. Unless it is said below, a deep level stays put while those edges move, so its depth changes by that edge's shift.", "With r²SCAN+rVV10, VASP also relaxed the states that are stable or nearly so in a larger supercell, of 96 atoms whose images lie 12.7 Å apart, and corrected them likewise. That changed their energies by +0.06 eV at +3, −0.38 eV at +2, −0.11 eV at +1, +0.13 eV at 0 and +0.12 eV at −1. In that cell they and the perfect crystal were last relaxed with four k-points in place of one, which by itself changed their energies by up to 0.10 eV, except that a state with a trapped or a widely spread carrier kept one, and takes that change from a state without it. The results include those changes, while the structures and the relaxation that follows a capture are the first cell's. Any other charge takes the change of the nearest one that was repeated. Counting from the valence-band top, the first cell alone gave (+1/0) at 0.44 eV; (0/−1) at 1.33 eV. Not all of that is settled. A still larger cell might move (+2/+1), (+1/0) and the formation energy by up to as much again, either way.", "At a charge of +2, with three unpaired electrons and 78% of the atoms' spin on one Mo, it has 6 S at 2.42 to 2.51 Å, and one Mo atom has moved 3.0 Å away from it. At a charge of +1, with two unpaired electrons and 76% of the atoms' spin on one Mo, it has 6 S at 2.42 to 2.50 Å, and one Mo atom has moved 3.0 Å away from it. At a charge of 0, with one unpaired electron and 71% of the atoms' spin on one Mo, it has 6 S at 2.42 to 2.49 Å, and one Mo atom has moved 3.0 Å away from it. At a charge of −1, it has 6 S at 2.43 to 2.52 Å and 1 Mo at 2.91 Å, and one Mo atom has moved 2.9 Å away from it.", "From its element at 0 K, whatever else that would form, it costs 0.97 eV less.", "At a charge of +1 the defect can capture an electron from the conduction-band bottom, which frees 0.74 eV. The atoms then move, by 0.9 amu^½ Å in mass-weighted distance, and give 0.06 eV to phonons, so the emission peaks at 0.68 eV. They relax too little within the cell for the phonons' energy to be told from noise, but by a classical estimate the band is 0.13 eV wide at half its height at 300 K. As it came, that energy is 37 meV, for a Huang–Rhys factor of 1.5, which is only for information. The two states' parabolas cross 2.1 eV up, which is the classical barrier to capture without light. Any error in HSE06's gap passes into these energies. This isn't the light of a transition within Ta's own d or f shells, which wasn't calculated. With so little relaxation the barrier can't be told from noise either. In our tests of an earlier version of this method in GaN, emission peaks were 0.15 to 0.9 eV too low, or 4 to 26% of its gap.", "Each layer's mean position in its plane was held, since in a supercell one defect can make whole layers slide, as it couldn't in a large crystal. Where Ta has a partly filled d or f shell, its levels are less sure, since r²SCAN misplaces such a shell.", "At a charge of +2 the last hole lies on the host, is repelled by the defect, and is bound by less than the valence-band top moves from r²SCAN to HSE06, so that charge isn't counted. Whether a charge more positive than +1 is stable isn't known, since that turns on an energy that this method can't give.", "These numbers aren't settled, and are only for information. With the Fermi level at the valence-band top, the formation energy came out at 3.84 eV at a charge of +5, 2.82 eV at +4, 2.10 eV at +3 and 1.20 eV at +2. Counted from the valence-band top, the runs put the level (+2/+1) at 0.27 eV.", "The level (0/−1) lies inside r²SCAN's own conduction band, and would leave the gap if it moved with that edge to HSE06's. The level (0/−1) lies so near the conduction-band bottom that the charge −1 may not be stable.", "The chemical potentials rest on energies at 0 K in r²SCAN+rVV10, by our DFT code, of the elements, the host and any competing phases, each relaxed within its symmetry and searched for lower magnetic states in small cells. Those phases were picked from lists of known and predicted crystals by earlier calculations and learned potentials' estimates, so one may have been missed. Unmeasured cells that seem to be only the host with a little of the guest weren't counted.", "The potentials depend on a compound of which our lists have no measured structure. If it isn't really so stable, the defect would usually cost less.", "At a charge of +2, +1, 0 and −1 it has in effect taken one Mo's site in the first supercell, so the atom without a site is the host's."], "on HSE06": ["Our DFT code then relaxed the perfect cell and 14 of the defect's structures in HSE06, on the same lattice but without dispersion forces. The perfect cell's atoms moved by up to 0.02 Å, which gained 0.12 eV, and the defect's structures were given the same moves beforehand. The valence-band top and the gap of 1.30 eV are HSE06's by our DFT code for the crystal's own cell, whose atoms were relaxed likewise, but on a k-mesh and with its symmetry kept. That narrowed the gap by 0.13 eV.", "A charge of +2 isn't counted, since in r²SCAN the last carrier at +2 lies on the host, and is repelled by the defect.", "At each structure's end our DFT code searched for a lower electronic state, with the net spin free. The atoms were held in that search, so it can miss a state that is lower only once they have moved. For the states that count it found none more than 0.03 eV lower.", "Last, this hybrid relaxed the defect straight from each supplied structure. At +2, +1, 0 and −1 that gave the state that counts, whose gain on relaxing is from there.", "With r²SCAN+rVV10, VASP also relaxed the states that are stable or nearly so in a larger supercell, of 96 atoms whose images lie 12.7 Å apart, and corrected them likewise. That changed their energies by +0.06 eV at +3, −0.38 eV at +2, −0.11 eV at +1, +0.13 eV at 0 and +0.12 eV at −1. In that cell they and the perfect crystal were last relaxed with four k-points in place of one, which by itself changed their energies by up to 0.10 eV, except that a state with a trapped or a widely spread carrier kept one, and takes that change from a state without it. HSE06 wasn't run in that cell, and its energies at those charges are given the same changes. A still larger cell might move a level by up to as much again, either way. Any other charge takes the change of the nearest one that was repeated.", "As the Fermi level rises through the gap, the defect's charge seems to go from +2 to +1, then 0. (+2/+1) isn't settled, and came out 0.16 eV above the valence-band top and 1.14 eV below the conduction-band bottom. (+1/0) lies 0.74 eV above the valence-band top and 0.55 eV below the conduction-band bottom. No negative state was found to be stable in the gap (though the crossing (0/−1) lies only 0.08 eV inside the conduction band).", "Counting from the valence-band top, the study from r²SCAN+rVV10's energies, in HSE06's gap of 1.43 eV on r²SCAN's structure, has (+2/+1) at 0.27 eV; (+1/0) at 0.69 eV; (0/−1) at 1.32 eV. Not all of that study's levels are settled.", "At a charge of +2, with three unpaired electrons and 70% of the atoms' spin on one Mo, it has 6 S at 2.41 to 2.49 Å, and one Mo atom has moved 3.0 Å away from it. At a charge of +1, with two unpaired electrons and 68% of the atoms' spin on one Mo, it has 6 S at 2.41 to 2.48 Å, and one Mo atom has moved 3.0 Å away from it. At a charge of 0, with one unpaired electron and 64% of the atoms' spin on one Mo, it has 6 S at 2.42 to 2.47 Å, and one Mo atom has moved 3.0 Å away from it.", "The defect's own relaxation in HSE06 gained 0.01 eV at +5, 0.01 eV at +4, 0.01 eV at +3, 0.01 eV at +2, 0.01 eV at +1, 0.01 eV at 0 and 0.01 eV at −1.", "At a charge of 0 the defect can capture a hole from the valence-band top, which frees 0.74 eV. The atoms then move, by 0.9 amu^½ Å in mass-weighted distance, and give 0.06 eV to phonons, so the emission peaks at 0.68 eV. They relax too little within the cell for the phonons' energy to be told from noise, but by a classical estimate the band is 0.13 eV wide at half its height at 300 K. As it came, that energy is 41 meV, for a Huang–Rhys factor of 1.4, which is only for information. The two states' parabolas cross 2.0 eV up, which is the classical barrier to capture without light. Any error in HSE06's gap passes into these energies. This isn't the light of a transition within Ta's own d or f shells, which wasn't calculated. With so little relaxation the barrier can't be told from noise either. This hybrid's light, as it's calculated here, wasn't checked against measurement.", "Each layer's mean position in its plane was held, since in a supercell one defect can make whole layers slide, as it couldn't in a large crystal. Where Ta has a partly filled d or f shell, its levels are less sure, since its starting structures and spins come mostly from semilocal functionals, and a hybrid too can misplace such a shell. That near the valence-band top, and at so high a charge, (+2/+1) may not lie in the gap at all, given the error of the correction for the cell's size.", "At a charge of +2, +1 and 0 it has in effect taken one Mo's site in the first supercell, so the atom without a site is the host's."], "on DD-RSH-CAM": ["Our DFT code then relaxed the perfect cell and 15 of the defect's structures in DD-RSH-CAM, on the same lattice but without dispersion forces. The perfect cell's atoms moved by up to 0.02 Å, which gained 0.13 eV, and the defect's structures were given the same moves beforehand. The valence-band top and the gap of 1.32 eV are DD-RSH-CAM's by our DFT code for the crystal's own cell, whose atoms were relaxed likewise, but on a k-mesh and with its symmetry kept. That narrowed the gap by 0.13 eV. DD-RSH-CAM's share of exact exchange falls from 100% at short range to 8% at long range, which is the inverse of the crystal's electronic permittivity, and is half way between at 0.3 Å. Where a band edge is made of d levels whose shell isn't full, DD-RSH-CAM's gap can be far too wide: by 1 to 3 eV in the monoxides from MnO to NiO (Liu et al., 2020, J. Phys.: Condens. Matter 32, 015502). In our tests it is 0.7 eV too wide in TiO₂, whose shell is empty, and in LiCoO₂, whose cobalt has no moment, it is 6.5 eV where HSE06 gives 4.2.", "A charge of +2 isn't counted, since in r²SCAN the last carrier at +2 lies on the host, and is repelled by the defect.", "At each structure's end our DFT code searched for a lower electronic state, with the net spin free. The atoms were held in that search, so it can miss a state that is lower only once they have moved. For the states that count it found none more than 0.03 eV lower.", "At a charge of +2 the defect was also relaxed from the structure and spin that it has in HSE06, which gave no clearly lower state that it holds tightly. Last, this hybrid relaxed the defect straight from each supplied structure. At +2, +1, 0 and −1 that gave the state that counts, whose gain on relaxing is from there.", "With r²SCAN+rVV10, VASP also relaxed the states that are stable or nearly so in a larger supercell, of 96 atoms whose images lie 12.7 Å apart, and corrected them likewise. That changed their energies by +0.06 eV at +3, −0.38 eV at +2, −0.11 eV at +1, +0.13 eV at 0 and +0.12 eV at −1. In that cell they and the perfect crystal were last relaxed with four k-points in place of one, which by itself changed their energies by up to 0.10 eV, except that a state with a trapped or a widely spread carrier kept one, and takes that change from a state without it. DD-RSH-CAM wasn't run in that cell, and its energies at those charges are given the same changes. A still larger cell might move a level by up to as much again, either way. Any other charge takes the change of the nearest one that was repeated.", "As the Fermi level rises through the gap, the defect's charge seems to go from +2 to +1, then 0. (+2/+1) isn't settled, and came out 0.23 eV above the valence-band top and 1.09 eV below the conduction-band bottom. (+1/0) lies 0.76 eV above the valence-band top and 0.56 eV below the conduction-band bottom. No negative state was found to be stable in the gap (though the crossing (0/−1) lies only 0.03 eV inside the conduction band).", "Counting from the valence-band top, the study from r²SCAN+rVV10's energies, in HSE06's gap of 1.4 eV, has (+2/+1) at 0.27 eV; (+1/0) at 0.69 eV; (0/−1) at 1.32 eV. That puts (+2/+1) 1.16 eV, (+1/0) 0.74 eV and (0/−1) 0.11 eV below HSE06's conduction-band bottom. Not all of that study's levels are settled.", "At a charge of +2, with three unpaired electrons and 70% of the atoms' spin on one Mo, it has 6 S at 2.42 to 2.50 Å, and one Mo atom has moved 3.0 Å away from it. At a charge of +1, with two unpaired electrons and 68% of the atoms' spin on one Mo, it has 6 S at 2.42 to 2.48 Å, and one Mo atom has moved 3.0 Å away from it. At a charge of 0, with one unpaired electron and 66% of the atoms' spin on one Mo, it has 6 S at 2.42 to 2.47 Å, and one Mo atom has moved 3.0 Å away from it.", "The defect's own relaxation in DD-RSH-CAM gained 0.01 eV at +5, 0.01 eV at +4, 0.01 eV at +3, 0.01 eV at +2, 0.01 eV at +1, 0.01 eV at 0 and 0.01 eV at −1.", "At a charge of 0 the defect can capture a hole from the valence-band top, which frees 0.76 eV. The atoms then move, by 0.9 amu^½ Å in mass-weighted distance, and give 0.06 eV to phonons, so the emission peaks at 0.70 eV. They relax too little within the cell for the phonons' energy to be told from noise, but by a classical estimate the band is 0.13 eV wide at half its height at 300 K. As it came, that energy is 41 meV, for a Huang–Rhys factor of 1.4, which is only for information. The two states' parabolas cross 2.1 eV up, which is the classical barrier to capture without light. Any error in DD-RSH-CAM's gap passes into these energies. This isn't the light of a transition within Ta's own d or f shells, which wasn't calculated. With so little relaxation the barrier can't be told from noise either. This hybrid's light, as it's calculated here, wasn't checked against measurement.", "Each layer's mean position in its plane was held, since in a supercell one defect can make whole layers slide, as it couldn't in a large crystal. Where Ta has a partly filled d or f shell, its levels are less sure, since its starting structures and spins come mostly from semilocal functionals, and a hybrid too can misplace such a shell. That near the valence-band top, and at so high a charge, (+2/+1) may not lie in the gap at all, given the error of the correction for the cell's size.", "At a charge of +2, +1 and 0 it has in effect taken one Mo's site in the first supercell, so the atom without a site is the host's."]}, "run_times": ["HSE06 single point, with a search for lower states, in our DFT code (48 atoms): 139 s on 8 vCPUs (AMD EPYC).", "HSE06 relaxation, with a search for lower states, in our DFT code, 11 runs (48 to 49 atoms): 68 to 3,376 s each on 8 vCPUs (AMD EPYC, Intel Xeon).", "HSE06 band edges of the host in our DFT code (3 atoms): 7 s on 16 vCPUs (AMD EPYC).", "HSE06 relaxation of the host's own cell in our DFT code (3 atoms): 12 s on 8 vCPUs (AMD EPYC).", "HSE06 band edges of the host in our DFT code (3 atoms): 26 s on 8 vCPUs (Intel Xeon).", "DD-RSH-CAM single point, with a search for lower states, in our DFT code (48 atoms): 165 s on 8 vCPUs (AMD EPYC).", "DD-RSH-CAM relaxation, with a search for lower states, in our DFT code, 12 runs (48 to 49 atoms): 103 to 2,659 s each on 8 vCPUs (AMD EPYC, Intel Xeon).", "DD-RSH-CAM band edges of the host in our DFT code (3 atoms): 7 s on 16 vCPUs (AMD EPYC).", "DD-RSH-CAM relaxation of the host's own cell in our DFT code (3 atoms): 15 s on 8 vCPUs (Intel Xeon).", "DD-RSH-CAM band edges of the host in our DFT code (3 atoms): 17 s on 8 vCPUs (Intel Xeon).", "HSE06 relaxation, with a search for lower states, in our DFT code, 4 runs (49 atoms): 16 to 30 s each on one H100.", "HSE06 single point, with a search for lower states, in our DFT code (49 atoms): 29 s on one H100.", "DD-RSH-CAM relaxation, with a search for lower states, in our DFT code, 4 runs (49 atoms): 24 to 47 s each on one H100.", "DD-RSH-CAM single point, with a search for lower states, in our DFT code (49 atoms): 38 s on one H100.", "HSE06 single point of a reference in our DFT code (1 atoms): 13 s on 8 vCPUs (AMD EPYC).", "r²SCAN+rVV10 single point, with a search for lower states, in our DFT code, 5 runs (48 to 49 atoms): 67 to 178 s each on 8 vCPUs (AMD EPYC, AMD EPYC 9755, Intel Xeon).", "r²SCAN+rVV10 single point of a reference in our DFT code (1 atoms): 7 s on 8 vCPUs (Intel Xeon)."]}